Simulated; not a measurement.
{"formula": "Cs2NaSbBr6", "space_group": "Fm-3m", "property": "refractive index and optical absorption", "method": {"name": "r²SCAN+rVV10 by independent particles, moved to HSE06's gap, without excitons, local fields, phonons or spin–orbit coupling", "program": "dft", "known_error": "In our tests on 54 crystals with direct gaps over 1.2 eV, it missed the refractive index measured below the gap by 3% on average, while Abbe numbers were about a quarter too high, and absorption near the edge was often only half the measured."}, "notes": ["The onsets share the error of HSE06's gap. In our tests on 31 oxides and halides of Zn, Cd, Ga, In, Ge, Sn or Sb, HSE06's gap was nearly always narrower than the measured one, by 0.55 eV on average.", "The remaining notes are on the crystal's structure and ground state.", "The gap of a halide in r²SCAN+rVV10 is typically 25 to 35% too narrow, by our tests."], "caution": "Some of these results are doubtful; see the notes after them.", "structure": {"cell": {"a": 11.242}, "sites": [["Cs", "8c", 0.25, 0.25, 0.25], ["Na", "4a", 0, 0, 0], ["Sb", "4b", 0.5, 0.5, 0.5], ["Br", "24e", 0.2526, 0, 0]], "relaxed_in": "r²SCAN+rVV10", "starting_structure": "a calculated one from the Materials Project"}, "values": {"refractive_index_at_long_wavelengths": 1.97, "electronic_permittivity": 3.9, "refractive_index_at_589_nm": 2.07, "abbe_number": 12, "onset_of_direct_absorption_at_1_per_μm_eV": 3.41, "onset_above_band_gap_eV": 0.24, "onset_of_direct_absorption_at_10_per_μm_eV": 3.54, "direct_absorption_at_589_nm_per_μm": 0, "efficiency_of_an_ideal_solar_cell_0.5_μm_thick_by_direct_absorption_percent": 1.5}, "ground_state": {"method": "r²SCAN+rVV10", "program": "dft", "energy_above_hull_meV_per_atom": 15, "magnetic_order": "none"}, "notes_on_the_results": {"notes": ["Every transition is moved up by 0.43 eV, which makes the least direct gap 3.41 eV, as in HSE06. The band gap in HSE06 is 3.17 eV, and without phonons nothing is absorbed between the two.", "The transition across r²SCAN+rVV10's least direct gap, at L, is allowed: its Kane energy 2|p|²/m is 1.94 eV, as a mean over polarisations.", "Up to 10 eV, the mean ε₂, smoothed by 0.1 eV, has 5 peaks, of which the lowest in energy and the most prominent are 3.0 at 3.8 eV, 5.6 at 4.4 eV, 5.0 at 5.8 eV and 4.7 at 8.1 eV.", "Sunlight (AM1.5G) offers 1.2 mA/cm² above the band gap of 3.17 eV, of which a film 500 nm thick on a mirror, with no reflection at its front, absorbs 0.6 by direct transitions. With only the radiative loss of a perfect absorber with that gap, a film's efficiency would be 1.5%.", "Spin–orbit coupling, which is left out, narrows the least direct gap by 0.09 eV, and may move the onsets by as much."]}, "run_times": {"this_property": ["HSE06 single point with band energies (10 atoms, 3×3×3 k-mesh, bands at 3 k-points): 17 s on 16 vCPUs (Intel Xeon).", "r²SCAN+rVV10 single point with independent-particle optics (10 atoms, 4×4×4 k-mesh, 103 bands, k·p interpolation between the k-points): 34 s on 4 vCPUs (Intel Xeon).", "r²SCAN+rVV10 single point with independent-particle optics (10 atoms, 4×4×4 k-mesh, 1 k-point for the optics, 25 empty bands): 22 s on 4 vCPUs (Intel Xeon).", "Together these used 8.3 vCPU-minutes."]}}